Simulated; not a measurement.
{"formula": "MnPd4Zn", "space_group": "C2/m", "property": "electric field gradients and quadrupole couplings", "method": {"name": "r²SCAN", "program": "our DFT code", "known_error": "In our tests on 74 crystals, none a known magnet or with a U, 83 quadrupole couplings lay typically 10% from the measured ones, but small ones can be far off, and in four salts with nearly degenerate d orbitals Fe's Mössbauer splittings were mostly 1.6 to 3 times too large."}, "notes": ["The gradients are for atoms at rest. Vzz is the tensor's principal value of largest size. A coupling is the size of eQVzz/h, for the isotope's tabulated quadrupole moment Q (Stone, IAEA, INDC(NDS)-0833, 2021). A site's number counts its element's sites in the structure's order.", "The gradients are those of the magnetic state, whose order, uneven filling of the orbitals or slight distortion can give a site a gradient or an asymmetry that the structure's symmetry forbids. Where it makes a site's atoms differ, the largest is given. An NQR line leaves out the hyperfine field of that order, which would split it.", "The remaining notes are on the crystal's structure and ground state.", "r²SCAN can give a metal moments that are too large, or that the real one lacks, and can choose the wrong order."], "caution": "Some of these results are doubtful; see the notes after them.", "values": {"sites": {"Mn": {"Vzz_1e21_V_per_m2": -0.57, "asymmetry": 0.18, "Vzz_axis": "at 44° to its shortest bond (to Pd)", "isotope": "55Mn", "quadrupole_coupling_size_MHz": 4.56, "highest_NQR_line_MHz": 1.36}, "Pd1": {"Vzz_1e21_V_per_m2": 2.59, "asymmetry": 0.04, "isotope": "105Pd", "quadrupole_coupling_size_MHz": 41.4, "highest_NQR_line_MHz": 12.4}, "Pd2": {"Vzz_1e21_V_per_m2": 2.44, "asymmetry": 0.22, "isotope": "105Pd", "quadrupole_coupling_size_MHz": 38.9, "highest_NQR_line_MHz": 11.6}, "Zn": {"Vzz_1e21_V_per_m2": -0.96, "asymmetry": 0.98, "isotope": "67Zn", "quadrupole_coupling_size_MHz": 2.84, "highest_NQR_line_MHz": 0.755}}}, "structure": {"cell": {"a": 10.835, "b": 2.888, "c": 5.792, "beta": 105.47}, "sites": [["Mn", "2a", 0, 0, 0], ["Pd", "4i", 0.3413, 0, 0.1743], ["Pd", "4i", 0.3445, 0, 0.6681], ["Zn", "2c", 0, 0, 0.5]], "relaxed_in": "r²SCAN", "starting_structure": "a calculated one from the Alexandria database"}, "ground_state": {"method": "r²SCAN", "program": "our DFT code", "energy_above_hull_meV_per_atom": 29, "magnetic_order": "antiferromagnetic"}, "notes_on_the_results": {"notes": ["By Löwdin's projections, Mn's d orbitals hold 5.44 electrons, and dxy + dx²−y² − (dxz + dyz)/2 − dz² is −0.01, with z along the axis of Vzz. These counts move charge from anions to cations, so they compare only between sites with like neighbours, and to about 0.03 electron. A positive imbalance makes Vzz more positive, but uneven p orbitals, which aren't counted, often outweigh it.", "The gradient at Pd1 and Pd2 is what is left of large parts that cancel. In our repeats of gradients over 0.3 × 10²¹ V/m² that passed our other checks, our DFT code's and VASP's sizes differed by over a quarter at 3 of 36 sites of Pd and 12 of 55 of Pt.", "At Pd1, Pd2 and Zn, a coarser mesh of k-points may change the gradient by up to a quarter, or by 0.04 × 10²¹ V/m² where it is small.", "Where the asymmetry is near 1, Vzz's sign and axis say little."]}, "run_times": {"this_property": ["Our DFT code, r²SCAN single point with electric field gradients, 2 runs (12 atoms, spin-polarised): 96 s (560 k-points) and 3.4 min (1,170 k-points) on 16 vCPUs (AMD EPYC).", "Our DFT code, r²SCAN single point (12 atoms, 560 k-points, spin-polarised): 2.3 min on 16 vCPUs (AMD EPYC).", "Together these used 2.0 vCPU-hours."]}}